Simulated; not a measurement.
{"formula": "Ca4InGa", "space_group": "C2/c", "property": "Bader charges", "method": {"name": "r²SCAN, with Bader's analysis of the density", "program": "our DFT code", "known_error": "In our tests on over 100 crystals, our DFT code's and VASP's mean charges of an element differed by 0.01 e in the median, and by about 0.3 e at most, in perchlorates, where our DFT code's match a calculation with all the electrons."}, "notes": ["A Bader charge is not an oxidation state: in a salt it's usually smaller, and in an alloy it also counts how the atoms share the space.", "Our own script averages the atoms' charges, and gives any maximum of the density on a bond between two like atoms of a non-metal or metalloid to those atoms.", "Electrons between the atoms, as in an electride, count as an atom's unless the density has a maximum there."], "caution": "The crystal's structure or ground state is in some doubt; see the notes after the results.", "values": {"mean_charges_e": {"Ca": 1.24, "In": -2.93, "Ga": -2.01}, "mean_basin_volumes_Å3": {"Ca": 18.7, "In": 72.6, "Ga": 43.1}}, "structure": {"cell": {"a": 9.4, "b": 14.309, "c": 6.044, "beta": 110.21}, "sites": [["Ca", "8f", 0.1187, 0.1743, 0.0636], ["Ca", "8f", 0.1999, 0.4287, 0.345], ["In", "4e", 0, 0.6338, 0.25], ["Ga", "4e", 0, 0.0028, 0.25]], "relaxed_in": "r²SCAN", "starting_structure": "a calculated one from the Alexandria database"}, "ground_state": {"method": "r²SCAN", "program": "our DFT code", "energy_above_hull_meV_per_atom": 58, "magnetic_order": "ferromagnetic", "kind_of_order_is_decided_in_this_method": false}, "notes_on_the_results": {"notes": ["The remaining notes are on the crystal's structure and ground state.", "The magnetic order is undecided, since the lowest states are too close to rank with confidence. DFT often gives a metal weak moments that the real one lacks, so this one's may not be real."]}, "run_times": {"this_property": ["Our DFT code, r²SCAN single point with Bader charges (12 atoms, 288 k-points, spin-polarised): 97 s on 16 vCPUs (AMD EPYC)."]}}